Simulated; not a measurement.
{"formula": "Rb3GdBr2Cl4", "space_group": "C2", "property": "relaxed structure and formation energy", "method": {"name": "r²SCAN+rVV10", "program": "dft"}, "notes": ["A learned potential took the relaxation's first steps, and DFT finished it. No distortion of lower symmetry was looked for, except any that an order of spins or orbitals brings, so the crystal may be unstable against one.", "The hull is built from a list of measured and predicted phases of these elements, in the same method. Most of those were relaxed by a learned potential and then loosely by DFT, which in a few left the potential's cell as it was.", "A label such as Rb1 counts that element's sites, in the structure's order.", "Our list of phases has no other structure of this formula, so none was compared.", "The gap of a halide in r²SCAN+rVV10 is typically 25 to 35% too narrow, by our tests.", "r²SCAN+rVV10 can choose the wrong magnetic order, or give one to a crystal that really has none."], "caution": "Some of these results are doubtful; see the notes after them.", "values": {"formation_energy_eV_per_atom": -2.293, "energy_above_hull_meV_per_atom": 83, "cohesive_energy_eV_per_atom": 3.79, "band_gap_eV": 3.91, "gap_is_direct": false, "least_direct_gap_eV": 3.93, "density_g_per_cm3": 3.0, "volume_Å3_per_atom": 39.63, "magnetic_order": "ferromagnetic", "kind_of_order_is_decided_in_this_method": false, "net_moment_μB_per_formula_unit": 7.0, "dimensions_of_bonding": 3, "is_polar": true, "nearest_neighbours_Å": {"Gd–Cl": 2.67, "Gd–Br": 2.85, "Rb–Cl": 3.21}, "neighbours": {"Rb1 and Rb2": "4 Cl at 3.21 to 3.26 Å and 2 Br at 3.40 to 3.41 Å [RbCl₄Br₂ octahedron, angles 71 to 107°]", "Rb3": "4 Cl (2 at 3.27 and 2 at 3.34 Å) and 2 Br at 3.40 Å [RbCl₄Br₂ octahedron, angles 70 to 99°]", "Gd": "4 Cl (2 at 2.67 and 2 at 2.68 Å) and 2 Br at 2.85 Å [GdCl₄Br₂ octahedron, angles 88 to 95°]", "Br": "1 Gd at 2.85 Å and 3 Rb (2 at 3.40 and 1 at 3.41 Å)", "Cl1 and Cl2": "1 Gd at 2.67 to 2.68 Å and 3 Rb at 3.21 to 3.34 Å"}, "lowest_mixture_of_other_formulas": [{"formula": "Rb2GdCl5", "space_group": "Pnma", "share_of_atoms": 0.64, "formation_energy_eV_per_atom": -2.562, "structure_is_from": "the Materials Project"}, {"formula": "RbBr", "space_group": "Pm-3m", "share_of_atoms": 0.2, "formation_energy_eV_per_atom": -1.985, "structure_is_from": "the Materials Project"}, {"formula": "Rb2GdBr5", "space_group": "Pnma", "share_of_atoms": 0.16, "formation_energy_eV_per_atom": -2.115, "structure_is_by_analogy": true}], "energy_above_that_mixture_meV_per_atom": 83}, "structure": {"cell": {"a": 8.199, "b": 13.464, "c": 7.87, "beta": 114.17}, "sites": [["Rb", "2a", 0, 0, 0], ["Rb", "2a", 0, 0.3142, 0], ["Rb", "2b", 0, 0.84, 0.5], ["Gd", "2a", 0, 0.6474, 0], ["Br", "4c", 0.2301, 0.797, 0.2327], ["Cl", "4c", 0.1836, 0.657, 0.7873], ["Cl", "4c", 0.2264, 0.5064, 0.2056]], "relaxed_in": "r²SCAN+rVV10", "before_relaxation": {"source": "a calculated one, made by putting other elements into a structure from the Materials Project or the Crystallography Open Database and relaxing it with the learned potential PET-OMat", "space_group": "C2", "cell": {"a": 8.343, "b": 13.89, "c": 8.126, "beta": 112.5}, "sites": [["Rb", "2a", 0, 0, 0], ["Rb", "2a", 0, 0.3188, 0], ["Rb", "2b", 0, 0.8297, 0.5], ["Gd", "2a", 0, 0.6468, 0], ["Br", "4c", 0.2169, 0.7955, 0.2227], ["Cl", "4c", 0.1928, 0.6602, 0.8002], ["Cl", "4c", 0.2172, 0.5095, 0.1968]]}}, "notes_on_the_results": {"notes": ["The formation energy is relative to bcc Rb, ferromagnetic hcp Gd, solid Br₂ and Cl₂ molecules.", "The RbBr in the mixture lies 3 meV per atom below its usual form, which is in space group Fm-3m (COD 9009737).", "The magnetic order is undecided, since the lowest states are too close to rank with confidence. The spins lie 7.9 Å or more apart and hardly couple, so they would be paramagnetic at all but the lowest temperatures.", "The band gap runs from the top of the valence bands at the zone-boundary point k = (0, 1, 0) in the majority spin to the bottom of the conduction bands at the zone-boundary point k = (0.5, 0.5, −0.5) in the other. The least direct gap within one spin lies at the zone-boundary point k = (0, 1, 0). Here k is in the reciprocal axes of the conventional cell."], "on_the_method": {"known_error": "On compounds with a large volume per atom in our tests, it missed measured formation enthalpies by 0.06 eV per atom and volumes by 1.7% on average. Its competing phases and elements may have used any of our builds. Put on one zero, their energies agreed within 0.13 meV per atom in nine of ten, but about one magnetic run in fifty ended in another state."}}, "run_times": {"relaxation_and_ground_state": ["The learned potential PET-OMat, first guess at the structure, which DFT may not use (10 atoms): 8 s on 4 vCPUs (AMD EPYC).", "r²SCAN+rVV10 single point, 6 runs (10 atoms, spin-polarised): from 17 s (3×3×3 k-mesh, light settings) to 37 s (36 k-points, light settings) on 4 vCPUs, summing to 2.3 min.", "r²SCAN+rVV10 single point, 5 runs (20 atoms, spin-polarised, light settings): from 5 s to 16 s (both of those: 12 k-points) on 16 vCPUs, summing to 47 s.", "r²SCAN+rVV10 relaxation (10 atoms, 3×3×3 k-mesh, spin-polarised, 7 steps): 42 s on 4 vCPUs (AMD EPYC 9R45).", "r²SCAN+rVV10 relaxation, 3 runs (spin-polarised, 2 steps): from 4 s (10 atoms, 5×5×5 k-mesh) to 5 s (20 atoms, 90 k-points) on one H100 GPU, summing to 13 s.", "r²SCAN+rVV10 single point with band energies, 2 runs (10 atoms, 180 k-points, spin-polarised): 3.5 min (bands at 79 k-points) and 3.7 min (bands at 71 k-points) on 4 vCPUs (Intel Xeon).", "Together these used 54 vCPU-minutes and 13 s of an H100."]}}